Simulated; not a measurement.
{"material": "amorphous SiO₂/largely crystalline HfO₂ with an oxide layer of 75% Na and 25% Li", "family": "dipole layers between amorphous silica and largely crystalline hafnia", "design": {"dopant": "Li", "codopant": "Na", "share": 75}, "added_cations_1e14_per_cm2": {"Li": 1.81, "Na": 5.44}, "method": "Learned potentials made this structure. NEP89 quenched the two films, and PET-MAD relaxed them, and then, with every mass set to 25 u, melted the middle of the stack at 5000 K, held it at 3200 K for 4.5 ps, cooled it to 1400 K in 9 ps and then to 100 K, and relaxed it. r²SCAN at 500 eV (PAW, Γ point, dipole correction) then relaxed it for up to 12 steps, towards 0.12 eV/Å. Atoms tagged 0 stayed where the potentials put them, and those tagged 2 moved as one body. The undoped stacks' and crystalline oxides' values were calculated beforehand in the DFT code, with the same PAW files. A threshold shift is the vacuum step of a blank, which is the same stack with a layer of HfO₂, less this stack's.", "check_against_measurements": "This method missed its check: for six elements, differences between mean shifts were 0.32 V off, where 0.25 was allowed and predicting no change gives 0.44. That supports a large change's direction, and not its size. The other quantities are unchecked. No measured shift was compared for Li. No measured shift was compared for Na.", "limits": "There is no silicon channel, gate metal or fixed charge, and the layer was put at the interface by hand. The potentials have no explicit long-range electrostatics. PET-MAD's energies favour large dipoles more than r²SCAN's do, so it probably exaggerates differences between layers. The slab's free faces can set its gap. The melt's height is fixed by an assumed volume for each oxide, which the added thickness mostly repeats.", "note": "This is one small glass. Its step scatters from glass to glass by 0.6 to 1.2 V, depending on the layer, so only the mean of many is a prediction. A state's shares are as the DFT code divides it among the atoms, and another division would give other shares.", "zero_of_the_shifts": "The blank only adds HfO₂ to HfO₂, which should shift nothing, yet its vacuum step lies 0.26 ± 0.05 V from that of the stack with no layer, for an unknown cause. So the zero of these shifts is unsure by about that much, and those from the blank were mostly more negative than the measured ones.", "threshold_shift_of_all_cells_V": {"mean": -1.454, "standard_error": 0.088, "cells": 125, "mean_from_the_stack_with_no_layer": -1.189}, "r2SCAN": {"vacuum_step_hafnia_less_silica_eV": 1.186, "slab_gap_eV": 2.918, "highest_filled_state_shares": {"O": 0.91, "Si": 0.0, "Hf": 0.04, "Na": 0.02, "Li": 0.02}, "lowest_empty_state_shares": {"O": 0.7, "Si": 0.24, "Hf": 0.0, "Na": 0.06, "Li": 0.01}, "threshold_shift_V": -3.109, "largest_force_left_eV_per_angstrom": 0.114, "dopants": {"Li": {"effective_coordination_number": 2.89, "oxygen_bond_angstrom": 1.825, "share_of_its_oxygens_on_Si": 0.5, "share_of_its_oxygens_on_Hf": 0.67}, "Na": {"effective_coordination_number": 3.93, "oxygen_bond_angstrom": 2.353, "share_of_its_oxygens_on_Si": 0.48, "share_of_its_oxygens_on_Hf": 0.65}}, "Si_O_Si_bridges": 45, "oxygens_on_one_Si": 6, "O_O_bonds": 0}, "structure_from_the_learned_potentials": {"cell_angstrom": [10.5, 10.5, 28.0], "elements": "O O O O O Si O Si O O O O Si O Si O Si O Si O O O O Si O Si Si Si O Si O O O Si O Si Si O Si Si O O Si O O Si O Si O O O O O O O Si Si O O O O Si O O O O O O Si O O Si O O O O Hf O Hf Hf Hf Hf O O O O O O O Hf O O O O O O Hf O Hf Hf O O O O O O Hf O O O O Hf O Hf O O O Hf O Hf O O O O Hf O O O O O Hf Hf Hf O O Hf Hf O O Hf O Hf Hf Hf Na Li O O Na Na Na Na O Li O Na", "tags": "111010001010100110011111111010010001111111010010001100111010000001000010112111222221212221211121221211112122112121212222221122122212111112112112111111111111", "positions_angstrom": [[4.281, 1.774, 10.319], [2.436, 8.009, 10.215], [6.321, 6.362, 12.32], [7.817, 4.798, 8.109], [9.696, 2.601, 14.764], [1.522, 1.25, 6.358], [5.402, 3.393, 7.852], [4.64, 0.647, 6.489], [6.035, 0.414, 12.688], [2.52, 8.545, 5.538], [4.301, 4.376, 9.977], [1.077, 5.396, 6.839], [4.451, 0.38, 9.55], [9.558, 6.74, 8.07], [8.636, 4.002, 6.952], [9.701, 1.092, 9.796], [5.265, 6.946, 13.477], [3.071, 0.876, 6.244], [10.462, 2.067, 8.711], [5.079, 8.549, 12.941], [1.856, 8.591, 12.934], [7.61, 6.72, 9.967], [5.268, 1.795, 14.86], [10.138, 5.62, 11.51], [0.955, 1.561, 11.781], [1.325, 8.321, 11.484], [5.953, 9.5, 11.935], [1.106, 8.886, 6.255], [8.88, 6.34, 12.279], [4.436, 5.568, 5.857], [0.708, 10.421, 5.795], [0.804, 3.089, 9.74], [4.964, 9.688, 5.855], [10.241, 6.297, 6.65], [1.336, 2.779, 5.752], [8.864, 1.471, 13.962], [4.176, 3.141, 11.134], [9.238, 0.711, 12.521], [5.934, 1.875, 13.419], [10.266, 0.548, 11.274], [3.939, 6.135, 13.204], [9.584, 5.09, 10.089], [2.011, 4.146, 6.385], [0.283, 9.521, 11.027], [1.316, 8.785, 7.882], [4.153, 4.334, 8.336], [2.698, 3.463, 11.705], [5.995, 3.208, 6.328], [0.04, 7.7, 5.872], [4.352, 5.691, 7.478], [0.726, 6.783, 11.407], [8.838, 0.307, 15.098], [7.597, 3.036, 6.222], [9.241, 5.176, 5.983], [2.982, 10.271, 9.324], [1.162, 3.097, 11.31], [7.569, 7.044, 11.57], [9.753, 3.099, 7.694], [7.367, 8.67, 11.729], [5.626, 4.54, 5.463], [3.855, 8.33, 7.777], [4.02, 8.399, 6.147], [4.667, 7.1, 5.411], [5.421, 1.825, 5.723], [1.115, 1.322, 7.903], [5.321, 9.826, 10.457], [2.792, 3.655, 7.738], [5.012, 0.698, 8.073], [2.661, 8.774, 8.799], [3.067, 4.83, 5.343], [5.202, 2.99, 12.387], [8.626, 5.834, 9.038], [2.163, 0.356, 19.041], [5.7, 3.06, 18.61], [2.184, 2.066, 22.656], [1.99, 6.179, 15.273], [3.919, 9.409, 18.484], [2.143, 8.379, 18.615], [7.434, 8.463, 22.229], [2.183, 5.877, 21.134], [0.434, 8.464, 22.232], [0.434, 3.213, 22.231], [7.434, 6.99, 20.841], [9.184, 8.345, 18.894], [0.433, 9.715, 20.647], [0.648, 0.343, 16.89], [0.435, 1.742, 20.841], [5.685, 7.318, 22.655], [0.434, 4.465, 20.648], [5.702, 6.857, 17.159], [9.182, 9.757, 22.602], [0.283, 8.082, 16.867], [7.521, 5.472, 16.973], [5.676, 8.285, 18.664], [9.183, 2.066, 22.655], [6.652, 10.418, 16.741], [3.935, 8.463, 22.232], [7.433, 1.74, 20.841], [5.602, 1.61, 17.085], [5.683, 5.877, 21.133], [7.577, 8.04, 16.909], [0.673, 2.869, 16.919], [5.74, 5.601, 18.942], [2.226, 3.072, 18.927], [2.184, 7.316, 22.657], [3.819, 0.315, 17.0], [5.683, 0.628, 21.131], [9.184, 7.316, 22.656], [5.661, 0.39, 18.983], [2.2, 5.607, 18.887], [3.932, 4.463, 20.65], [0.412, 9.465, 18.444], [7.433, 9.714, 20.645], [2.184, 6.793, 17.088], [3.932, 9.713, 20.648], [4.061, 5.559, 17.01], [2.181, 9.758, 22.605], [2.183, 0.628, 21.132], [0.434, 6.991, 20.842], [9.184, 0.628, 21.13], [5.684, 2.067, 22.656], [5.683, 4.509, 22.607], [9.075, 0.362, 18.534], [9.132, 5.567, 19.074], [7.434, 3.212, 22.232], [3.934, 1.741, 20.842], [0.235, 5.547, 17.102], [3.933, 6.989, 20.845], [7.432, 4.464, 20.648], [2.181, 4.508, 22.608], [7.46, 4.11, 18.486], [9.184, 5.877, 21.132], [7.334, 9.523, 18.452], [9.257, 3.065, 18.541], [7.49, 2.326, 13.564], [2.249, 1.645, 17.492], [3.979, 4.237, 18.525], [9.183, 4.506, 22.605], [7.478, 2.58, 16.833], [9.437, 1.71, 16.893], [5.684, 9.758, 22.604], [0.476, 4.206, 18.561], [9.179, 6.878, 17.523], [3.934, 3.212, 22.232], [0.575, 4.389, 15.118], [7.669, 9.454, 15.598], [5.829, 6.936, 14.977], [3.811, 2.87, 16.917], [7.682, 4.1, 15.096], [3.758, 4.631, 14.974], [4.543, 9.615, 15.158], [0.477, 9.433, 14.927], [0.3, 4.258, 12.137], [2.403, 6.998, 13.764], [3.941, 8.068, 16.836], [3.806, 6.364, 11.026]]}, "structure_after_r2SCAN": {"cell_angstrom": [10.5, 10.5, 28.0], "elements": "O O O O O Si O Si O O O O Si O Si O Si O Si O O O O Si O Si Si Si O Si O O O Si O Si Si O Si Si O O Si O O Si O Si O O O O O O O Si Si O O O O Si O O O O O O Si O O Si O O O O Hf O Hf Hf Hf Hf O O O O O O O Hf O O O O O O Hf O Hf Hf O O O O O O Hf O O O O Hf O Hf O O O Hf O Hf O O O O Hf O O O O O Hf Hf Hf O O Hf Hf O O Hf O Hf Hf Hf Na Li O O Na Na Na Na O Li O Na", "tags": "111010001010100110011111111010010001111111010010001100111010000001000010112111222221212221211121221211112122112121212222221122122212111112112112111111111111", "positions_angstrom": [[4.209, 1.784, 10.259], [2.402, 7.952, 10.16], [6.173, 6.28, 12.009], [7.817, 4.798, 8.109], [9.554, 2.494, 14.389], [1.522, 1.25, 6.358], [5.402, 3.393, 7.852], [4.64, 0.647, 6.489], [5.813, 0.338, 12.556], [2.52, 8.545, 5.538], [4.22, 4.389, 9.955], [1.077, 5.396, 6.839], [4.417, 0.382, 9.53], [9.558, 6.74, 8.07], [8.636, 4.002, 6.952], [9.647, 1.044, 9.67], [5.07, 6.786, 13.175], [3.071, 0.876, 6.244], [10.462, 2.067, 8.711], [4.921, 8.417, 12.696], [1.846, 8.668, 12.821], [7.626, 6.779, 9.89], [5.019, 1.774, 14.597], [10.079, 5.605, 11.529], [0.8, 1.496, 11.732], [1.284, 8.306, 11.409], [5.855, 9.424, 11.827], [1.106, 8.886, 6.255], [8.773, 6.292, 12.256], [4.436, 5.568, 5.857], [0.708, 10.421, 5.795], [0.758, 3.081, 9.744], [4.964, 9.688, 5.855], [10.241, 6.297, 6.65], [1.336, 2.779, 5.752], [8.678, 1.365, 13.686], [4.067, 3.152, 11.084], [9.025, 0.573, 12.256], [5.779, 1.831, 13.229], [10.166, 0.466, 11.141], [3.75, 6.026, 12.758], [9.56, 5.082, 10.089], [2.011, 4.146, 6.385], [0.235, 9.463, 10.872], [1.316, 8.785, 7.882], [4.153, 4.334, 8.336], [2.596, 3.356, 11.693], [5.995, 3.208, 6.328], [0.04, 7.7, 5.872], [4.352, 5.691, 7.478], [0.64, 6.79, 11.424], [8.587, 0.21, 14.799], [7.597, 3.036, 6.222], [9.241, 5.176, 5.983], [2.946, 10.27, 9.314], [1.057, 3.042, 11.328], [7.504, 7.017, 11.502], [9.753, 3.099, 7.694], [7.296, 8.629, 11.722], [5.626, 4.54, 5.463], [3.855, 8.33, 7.777], [4.02, 8.399, 6.147], [4.667, 7.1, 5.411], [5.421, 1.825, 5.723], [1.115, 1.322, 7.903], [5.302, 9.759, 10.318], [2.792, 3.655, 7.738], [5.012, 0.698, 8.073], [2.661, 8.774, 8.799], [3.067, 4.83, 5.343], [5.141, 3.03, 12.26], [8.626, 5.834, 9.038], [1.891, 0.253, 18.618], [5.423, 2.992, 18.22], [1.9, 1.987, 22.224], [1.745, 6.074, 14.853], [3.638, 9.33, 18.064], [1.876, 8.282, 18.179], [7.15, 8.385, 21.797], [1.898, 5.798, 20.701], [0.15, 8.386, 21.799], [0.15, 3.134, 21.799], [7.15, 6.912, 20.409], [8.906, 8.265, 18.462], [0.149, 9.636, 20.214], [0.373, 0.264, 16.508], [0.15, 1.663, 20.409], [5.401, 7.24, 22.223], [0.15, 4.386, 20.216], [5.431, 6.757, 16.802], [8.898, 9.679, 22.17], [0.021, 8.0, 16.445], [7.259, 5.39, 16.58], [5.396, 8.21, 18.265], [8.899, 1.987, 22.222], [6.372, 10.34, 16.334], [3.65, 8.385, 21.8], [7.149, 1.662, 20.408], [5.33, 1.53, 16.743], [5.399, 5.798, 20.701], [7.292, 7.959, 16.488], [0.394, 2.792, 16.552], [5.465, 5.52, 18.523], [1.952, 2.99, 18.54], [1.899, 7.238, 22.225], [3.537, 0.247, 16.594], [5.399, 0.549, 20.698], [8.9, 7.238, 22.224], [5.378, 0.309, 18.56], [1.911, 5.525, 18.449], [3.648, 4.384, 20.218], [0.145, 9.371, 18.037], [7.149, 9.636, 20.213], [1.919, 6.708, 16.671], [3.648, 9.635, 20.216], [3.78, 5.485, 16.61], [1.897, 9.68, 22.173], [1.899, 0.55, 20.699], [0.15, 6.913, 20.41], [8.9, 0.55, 20.698], [5.399, 1.989, 22.224], [5.399, 4.43, 22.175], [8.801, 0.287, 18.165], [8.868, 5.49, 18.641], [7.149, 3.134, 21.799], [3.65, 1.662, 20.41], [-0.047, 5.465, 16.661], [3.649, 6.911, 20.413], [7.147, 4.385, 20.216], [1.896, 4.429, 22.176], [7.194, 4.029, 18.088], [8.9, 5.799, 20.7], [7.054, 9.428, 18.041], [8.986, 2.986, 18.176], [7.332, 2.244, 13.28], [1.97, 1.579, 17.105], [3.692, 4.152, 18.116], [8.899, 4.428, 22.172], [7.224, 2.505, 16.446], [9.166, 1.628, 16.588], [5.4, 9.68, 22.172], [0.202, 4.144, 18.147], [8.907, 6.8, 17.096], [3.65, 3.134, 21.8], [0.367, 4.285, 14.772], [7.392, 9.368, 15.228], [5.63, 6.654, 14.641], [3.523, 2.802, 16.52], [7.488, 4.084, 14.746], [3.518, 4.504, 14.614], [4.19, 9.616, 14.77], [0.286, 9.377, 14.645], [0.217, 4.225, 12.136], [2.27, 6.906, 13.428], [3.688, 7.995, 16.397], [4.141, 6.568, 10.635]]}, "run_times": ["melt and quench of 2 cells with the learned potential PET-MAD, 64 runs (156 atoms): 2,071 to 7,393 s each on 4 vCPUs (AMD EPYC, Intel Xeon).", "r²SCAN relaxation, 126 runs (156 atoms): 105 to 1,042 s each on 16 vCPUs (AMD EPYC, Intel Xeon).", "HSE06 single point, 4 runs (156 atoms): 309 to 415 s each on 16 vCPUs (AMD EPYC)."]}